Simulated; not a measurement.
{"material": "amorphous Ta₄₃Zr₃₅La₂₂ oxide", "nominal_atomic_percent": {"La": 7.09, "O": 67.79, "Ta": 13.85, "Zr": 11.27}, "how_its_cells_were_made": "The learned potential PET-MAD-S 1.6 cooled 6 melts of about 99 atoms (starting temperature 4100 to 4500 K) at 90 to 99 K/ps, with its pressure corrected to DFT's, to 45% of their starting temperature, and then to 300 K in a few ps. VASP, in r²SCAN+rVV10 without spin, then relaxed each glass's atoms and volume at 0 K. Springs kept the hot anions from pairing. So fast a quench leaves more disorder than a real glass has, and the composition may really crystallise or unmix.", "cell": "Number 5 of 6. One cell's values scatter about the glass's.", "atoms_in_the_cell": {"La": 6, "O": 66, "Ta": 14, "Zr": 11}, "structure": {"method": "A learned potential's quench, last relaxed in r²SCAN+rVV10 by our DFT code.", "cubic_cell_side_angstrom": 10.826, "positions_angstrom": {"La": [[1.73, 6.4, 4.9], [6.22, 3.12, 3.3], [2.45, 10.39, 4.49], [8.05, 8.83, 6.8], [6.79, 10.15, 3.47], [8.94, 7.88, 10.78]], "O": [[3.35, 3.46, 9.1], [4.62, 7.68, 1.13], [2.98, 7.61, 8.44], [8.74, 0.69, 2.79], [10.17, 4.21, 10.66], [10.23, 4.99, 6.75], [0.79, 1.93, 5.55], [2.53, 6.63, 2.42], [7.02, 5.23, 4.24], [7.55, 1.48, 10.01], [2.35, 10.49, 1.34], [3.63, 5.96, 10.23], [2.0, 8.05, 0.1], [8.42, 4.09, 8.88], [6.17, 7.39, 6.3], [3.12, 1.49, 2.99], [0.78, 7.53, 6.81], [6.89, 1.34, 4.77], [4.84, 3.57, 5.44], [4.52, 5.91, 3.95], [5.01, 5.17, 7.94], [7.22, 0.24, 7.68], [10.57, 9.3, 1.35], [0.43, 10.35, 7.11], [8.01, 9.12, 9.1], [10.14, 0.85, 0.29], [3.65, 6.5, 6.44], [9.59, 5.36, 3.53], [4.78, 0.84, 8.47], [3.39, 8.21, 4.53], [5.88, 1.14, 2.03], [5.74, 9.89, 5.86], [2.16, 4.09, 4.15], [2.82, 9.59, 6.72], [10.38, 2.82, 8.28], [0.66, 8.42, 3.99], [4.45, 9.78, 2.87], [0.15, 8.98, 9.37], [0.01, 6.22, 1.19], [5.3, 8.89, 8.67], [8.29, 3.06, 1.6], [1.33, 5.51, 9.2], [8.74, 7.0, 5.11], [8.61, 8.42, 2.69], [9.01, 10.02, 4.8], [7.41, 5.16, 6.77], [8.85, 3.22, 4.85], [2.7, 10.08, 9.45], [3.9, 1.14, 5.53], [7.62, 10.22, 0.67], [4.31, 3.74, 2.05], [3.6, 1.86, 0.21], [9.41, 1.17, 6.71], [2.26, 4.5, 6.85], [6.63, 2.76, 7.41], [8.16, 5.9, 1.55], [9.61, 6.5, 8.98], [0.15, 3.27, 2.37], [7.0, 6.61, 9.62], [4.9, 10.21, 0.1], [6.28, 7.69, 3.33], [1.18, 1.09, 9.35], [6.06, 4.06, 10.3], [2.41, 1.86, 7.4], [0.29, 0.29, 3.62], [2.14, 4.35, 0.76]], "Ta": [[9.68, 4.41, 1.63], [10.23, 9.48, 3.23], [0.49, 1.4, 7.42], [3.09, 5.54, 8.21], [4.35, 7.52, 3.01], [7.98, 6.7, 3.27], [3.15, 1.43, 9.16], [10.36, 4.87, 8.82], [6.76, 5.03, 8.84], [1.8, 6.29, 0.72], [8.86, 5.01, 5.5], [4.14, 0.38, 1.59], [1.4, 8.84, 7.89], [8.47, 1.11, 0.92]], "Zr": [[2.91, 2.94, 5.65], [4.19, 4.03, 0.07], [6.57, 10.41, 9.56], [0.94, 10.25, 10.78], [9.59, 1.33, 4.69], [4.52, 8.48, 6.81], [3.93, 8.44, 10.21], [5.74, 1.15, 6.42], [5.49, 5.55, 5.77], [8.24, 2.1, 8.19], [2.23, 3.19, 2.42]]}}, "density": {"method": "The volume that VASP's r²SCAN+rVV10 gave after the learned potential's quench.", "known_error": "It was 4% from the measured density (root mean square) in 45 oxide glasses and dense films.", "g_per_cm3": 7.1}, "thermal_conductivity": {"method": "Calculated by the harmonic theory of Allen and Feldman, in r²SCAN+rVV10 without spin, by our plane-wave PAW DFT code. That relaxed the cell's atoms again at its volume, to 0.003 eV/Å, and found its force constants by perturbation theory, at 500 eV and Γ. They were interpolated to 4×4×4 wavevectors, with the long-ranged forces of the Born charges. A mode's diffusivity sums its couplings to the others by the heat flux, and we gave that sum's delta function a Gaussian's standard deviation of 1.1 meV, which is four spacings of the lower half of the modes. The modes have Bose–Einstein statistics, and the structure is frozen at every temperature. Anharmonicity, the long free paths of sound waves, any electrons' heat and a film's interfaces are left out.", "known_error": "It usually reads low, and it failed its check on films. For about 55 bulk oxide glasses at room temperature, it gave a median 0.8 of the measured value, and 0.65 to 1.1 for eight in ten. About a quarter of those were measured as diffusivities, which we multiplied by our own heat capacities. For 19 oxide and nitride films the median was 0.8 too, but that range was 0.5 to 1.6, and it predicted the changes between one laboratory's films no better than assuming none. In–Zn and In–Ga–Zn oxides read 0.45 to 0.75, and no oxide of Hf or Zr could be checked. Other temperatures are nearly unchecked, and the cold values can be much lower still, as Si₃N₄'s was at 100 K.", "at_300_k_w_per_m_k": 0.793, "along_x_y_and_z_at_300_k_w_per_m_k": [0.748, 0.784, 0.846], "by_temperature_w_per_m_k": {"100 K": 0.393, "150 K": 0.544, "200 K": 0.655, "250 K": 0.735, "300 K": 0.793, "400 K": 0.866, "500 K": 0.907, "600 K": 0.931}}, "dielectric_response": {"method": "Perturbation theory in r²SCAN+rVV10 by our DFT code, on a shifted 2×2×2 mesh, with the ions' part from the harmonic modes at Γ. One soft mode can dominate that part in a cell.", "known_error": "These weren't themselves checked against measurements. In 356 oxide cells both constants were a median 2% above those of a method in VASP, whose static constant erred by about 25% against measured oxides. That one was 1.6 to 1.8 times too high for five of nine films with much La or Zr, and only 0.4 to 0.6 of the four highest measured constants, those of Nb₂O₅, SrTa₂O₆, LaLuO₃ and a bismuth borate.", "electronic_dielectric_constant": 4.57, "static_dielectric_constant": 25.8, "mean_born_charges_e": {"La": 4.46, "O": -2.55, "Ta": 6.03, "Zr": 5.18}}, "run_times": ["r²SCAN+rVV10 relaxation, perturbation theory with a field and Allen–Feldman sums in our DFT code (97 atoms): 592 s on 16 vCPUs (AMD EPYC)."]}